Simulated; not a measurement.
{"material": "amorphous SiO₂/largely crystalline HfO₂ with an oxide layer of 75% Te and 25% Sr", "family": "dipole layers between amorphous silica and largely crystalline hafnia", "design": {"dopant": "Sr", "codopant": "Te", "share": 75}, "added_cations_1e14_per_cm2": {"Sr": 1.81, "Te": 5.44}, "method": "Learned potentials made this structure. NEP89 quenched the two films, and PET-MAD relaxed them, and then, with every mass set to 25 u, melted the middle of the stack at 5000 K, held it at 3200 K for 4.5 ps, cooled it to 1400 K in 9 ps and then to 100 K, and relaxed it. r²SCAN at 500 eV (PAW, Γ point, dipole correction) then relaxed it for up to 12 steps, towards 0.12 eV/Å. Atoms tagged 0 stayed where the potentials put them, and those tagged 2 moved as one body. The undoped stacks' and crystalline oxides' values were calculated beforehand in the DFT code, with the same PAW files. A threshold shift is the vacuum step of a blank, which is the same stack with a layer of HfO₂, less this stack's.", "check_against_measurements": "This method missed its check: for six elements, differences between mean shifts were 0.32 V off, where 0.25 was allowed and predicting no change gives 0.44. That supports a large change's direction, and not its size. The other quantities are unchecked. Measured with Sr alone, in other stacks: the most negative of five caps of unknown dose (Kirsch et al., Applied Physics Letters, 2008), whose shifts were 0.25 to 0.6 V in size (Sivasubramani et al., VLSI Symposium 2007). No measured shift was compared for Te.", "limits": "There is no silicon channel, gate metal or fixed charge, and the layer was put at the interface by hand. The potentials have no explicit long-range electrostatics. PET-MAD's energies favour large dipoles more than r²SCAN's do, so it probably exaggerates differences between layers. The slab's free faces can set its gap. The melt's height is fixed by an assumed volume for each oxide, which the added thickness mostly repeats.", "note": "This is one small glass. Its step scatters from glass to glass by 0.6 to 1.2 V, depending on the layer, so only the mean of many is a prediction. A state's shares are as the DFT code divides it among the atoms, and another division would give other shares.", "zero_of_the_shifts": "The blank only adds HfO₂ to HfO₂, which should shift nothing, yet its vacuum step lies 0.26 ± 0.05 V from that of the stack with no layer, for an unknown cause. So the zero of these shifts is unsure by about that much, and those from the blank were mostly more negative than the measured ones.", "threshold_shift_of_all_cells_V": {"mean": -0.873, "standard_error": 0.079, "cells": 127, "mean_from_the_stack_with_no_layer": -0.61}, "r2SCAN": {"vacuum_step_hafnia_less_silica_eV": -0.071, "slab_gap_eV": 2.713, "highest_filled_state_shares": {"O": 0.95, "Si": 0.0, "Hf": 0.05, "Te": 0.0, "Sr": 0.0}, "lowest_empty_state_shares": {"O": 0.47, "Si": 0.03, "Hf": 0.02, "Te": 0.48, "Sr": 0.0}, "threshold_shift_V": -1.391, "largest_force_left_eV_per_angstrom": 0.111, "dopants": {"Sr": {"effective_coordination_number": 5.56, "oxygen_bond_angstrom": 2.571, "share_of_its_oxygens_on_Si": 0.0, "share_of_its_oxygens_on_Hf": 0.92}, "Te": {"effective_coordination_number": 3.03, "oxygen_bond_angstrom": 1.912, "share_of_its_oxygens_on_Si": 0.22, "share_of_its_oxygens_on_Hf": 0.61}}, "Si_O_Si_bridges": 45, "oxygens_on_one_Si": 6, "O_O_bonds": 0}, "structure_from_the_learned_potentials": {"cell_angstrom": [10.5, 10.5, 30.0], "elements": "O Si O O O O O O O O O O O Si Si Si O O Si Si O O O O Si Si O Si Si O Si O Si O O O O Si O Si Si O O O Si O O O O O Si O O O O O O O Si O Si O Si O O Si Si Si Si O O O Hf O O Hf Hf O O O O O O O O O O O O Hf O O O Hf O Hf O O O O O O Hf O Hf O O Hf Hf Hf O O Hf O O O Hf Hf O O O O Hf O Hf Hf O Hf O Hf O Hf O O Hf Hf O O O Hf O O O Hf O O O O O O O Te O Te O Te O Sr O Te O O Te Sr Te O", "tags": "0110011100010000110011011111000110010011100000101001011000011110001100111112112222211121222111121121222111221121222211221121212211222112221112121111111111111111111111", "positions_angstrom": [[9.02, 7.674, 6.112], [7.782, 7.93, 13.126], [2.998, 7.244, 10.882], [6.569, 7.898, 8.721], [5.704, 0.952, 7.763], [3.34, 9.026, 12.776], [7.214, 6.511, 12.465], [2.501, 1.747, 9.772], [7.184, 9.766, 6.174], [5.627, 4.313, 5.545], [6.888, 3.154, 7.43], [1.32, 3.471, 11.498], [9.786, 10.264, 6.071], [10.114, 6.482, 6.45], [3.222, 9.884, 6.392], [6.782, 3.162, 5.802], [8.796, 0.562, 12.305], [9.326, 8.099, 12.578], [4.653, 4.762, 6.811], [9.652, 3.538, 6.086], [5.597, 6.07, 10.373], [0.503, 7.787, 10.316], [3.261, 10.345, 7.944], [5.758, 2.718, 9.821], [5.855, 5.806, 11.93], [2.013, 7.903, 9.784], [2.128, 9.535, 9.903], [9.811, 7.317, 11.24], [9.175, 4.836, 8.708], [6.327, 1.685, 5.311], [5.993, 0.391, 6.239], [7.351, 10.025, 10.3], [2.416, 10.28, 13.28], [0.166, 2.249, 5.944], [3.303, 5.57, 6.387], [10.308, 5.868, 11.804], [5.41, 5.811, 7.777], [2.508, 6.942, 6.804], [6.899, 9.255, 12.712], [5.509, 2.727, 11.414], [7.794, 8.734, 9.405], [2.224, 7.022, 8.396], [3.272, 8.268, 6.311], [9.987, 6.098, 8.041], [8.67, 9.215, 6.602], [1.891, 0.118, 5.77], [8.517, 7.581, 10.293], [4.352, 3.371, 7.648], [6.29, 1.387, 11.98], [10.084, 5.055, 5.639], [0.534, 0.724, 6.474], [4.432, 7.506, 18.036], [1.067, 7.062, 6.092], [0.889, 9.726, 13.574], [6.011, 4.155, 12.082], [8.748, 9.251, 8.224], [8.274, 3.358, 5.23], [9.363, 3.619, 7.669], [5.638, 2.512, 8.236], [3.912, 2.753, 11.737], [7.309, 0.079, 11.836], [4.662, 6.547, 12.741], [10.368, 4.268, 11.551], [4.597, 10.316, 5.671], [0.81, 0.624, 8.103], [6.348, 6.304, 8.977], [2.424, 2.262, 11.306], [3.294, 7.416, 12.467], [2.168, 0.381, 8.993], [7.698, 5.417, 8.972], [3.103, 0.531, 14.503], [9.685, 4.143, 10.095], [1.997, 9.658, 20.613], [9.276, 2.832, 17.946], [7.894, 8.517, 20.869], [1.984, 0.743, 24.337], [9.206, 10.049, 20.478], [1.436, 4.164, 18.852], [3.733, 7.142, 24.769], [3.733, 9.949, 24.71], [7.232, 9.951, 24.717], [7.235, 1.892, 24.768], [3.734, 4.7, 24.715], [6.887, 3.402, 21.138], [0.716, 0.75, 20.205], [5.843, 4.121, 18.856], [8.974, 4.746, 22.761], [3.62, 8.492, 21.151], [8.982, 7.467, 22.954], [8.983, 0.745, 24.34], [5.482, 9.994, 22.756], [1.609, 5.407, 15.738], [1.952, 8.749, 18.86], [2.03, 2.258, 20.02], [0.238, 8.809, 21.177], [1.984, 5.994, 24.342], [6.42, 6.356, 20.541], [4.14, 10.416, 17.038], [8.973, 9.995, 22.756], [1.174, 2.608, 15.408], [7.232, 4.702, 24.723], [5.483, 4.746, 22.76], [5.485, 0.744, 24.341], [2.229, 6.706, 13.431], [5.028, 7.782, 19.971], [8.336, 6.778, 18.482], [3.733, 1.89, 24.767], [0.234, 3.33, 23.242], [0.668, 9.013, 17.462], [1.735, 5.237, 20.747], [1.981, 4.742, 22.759], [8.819, 4.535, 19.716], [3.736, 8.58, 23.239], [1.984, 2.215, 22.95], [5.484, 7.467, 22.956], [1.981, 9.99, 22.754], [5.281, 4.632, 20.654], [7.526, 2.862, 19.345], [0.231, 9.949, 24.707], [0.234, 7.142, 24.767], [3.523, 3.477, 21.007], [3.673, 5.927, 20.096], [0.234, 8.579, 23.238], [8.71, 5.101, 15.62], [7.234, 3.335, 23.244], [8.565, 6.644, 20.398], [7.235, 7.143, 24.77], [3.734, 3.331, 23.241], [0.133, 6.268, 20.344], [4.732, 0.68, 18.757], [0.235, 1.89, 24.766], [8.982, 5.996, 24.345], [5.486, 2.217, 22.956], [10.07, 7.462, 16.513], [2.698, 1.266, 16.337], [5.485, 5.995, 24.345], [8.984, 2.219, 22.953], [0.232, 4.7, 24.713], [2.069, 0.961, 12.177], [7.998, 6.982, 16.51], [8.411, 2.298, 14.956], [1.984, 7.464, 22.952], [0.717, 3.483, 21.1], [7.233, 8.584, 23.242], [7.83, 7.699, 14.669], [8.23, 1.161, 20.023], [3.358, 0.719, 20.339], [9.556, 9.532, 18.545], [9.637, 3.647, 12.893], [6.338, 1.656, 18.183], [5.578, 9.56, 19.439], [0.82, 7.095, 14.87], [1.954, 8.153, 15.881], [10.061, 4.53, 18.24], [9.128, 10.103, 15.048], [9.994, 0.675, 13.872], [3.656, 3.38, 15.642], [4.054, 4.972, 17.51], [5.965, 6.416, 16.292], [8.136, 3.958, 14.22], [3.089, 2.124, 18.196], [6.869, 8.799, 16.94], [5.144, 8.215, 16.422], [8.236, 0.546, 17.088], [2.201, 3.929, 14.592], [1.075, 0.3, 16.771]]}, "structure_after_r2SCAN": {"cell_angstrom": [10.5, 10.5, 30.0], "elements": "O Si O O O O O O O O O O O Si Si Si O O Si Si O O O O Si Si O Si Si O Si O Si O O O O Si O Si Si O O O Si O O O O O Si O O O O O O O Si O Si O Si O O Si Si Si Si O O O Hf O O Hf Hf O O O O O O O O O O O O Hf O O O Hf O Hf O O O O O O Hf O Hf O O Hf Hf Hf O O Hf O O O Hf Hf O O O O Hf O Hf Hf O Hf O Hf O Hf O O Hf Hf O O O Hf O O O Hf O O O O O O O Te O Te O Te O Sr O Te O O Te Sr Te O", "tags": "0110011100010000110011011111000110010011100000101001011000011110001100111112112222211121222111121121222111221121222211221121212211222112221112121111111111111111111111", "positions_angstrom": [[9.02, 7.674, 6.112], [7.797, 7.878, 13.206], [2.95, 7.225, 10.913], [6.569, 7.898, 8.721], [5.704, 0.952, 7.763], [3.284, 8.991, 12.822], [7.207, 6.488, 12.489], [2.502, 1.728, 9.791], [7.184, 9.766, 6.174], [5.627, 4.313, 5.545], [6.888, 3.154, 7.43], [1.327, 3.448, 11.497], [9.786, 10.264, 6.071], [10.114, 6.482, 6.45], [3.222, 9.884, 6.392], [6.782, 3.162, 5.802], [8.803, 0.516, 12.312], [9.324, 8.049, 12.612], [4.653, 4.762, 6.811], [9.652, 3.538, 6.086], [5.604, 6.068, 10.374], [0.481, 7.809, 10.309], [3.261, 10.345, 7.944], [5.755, 2.697, 9.821], [5.852, 5.795, 11.936], [1.998, 7.899, 9.797], [2.133, 9.529, 9.894], [9.812, 7.311, 11.258], [9.175, 4.836, 8.708], [6.327, 1.685, 5.311], [5.993, 0.391, 6.239], [7.335, 9.987, 10.332], [2.353, 10.244, 13.323], [0.166, 2.249, 5.944], [3.303, 5.57, 6.387], [10.351, 5.861, 11.779], [5.41, 5.811, 7.777], [2.508, 6.942, 6.804], [6.922, 9.218, 12.782], [5.516, 2.7, 11.422], [7.798, 8.723, 9.417], [2.224, 7.022, 8.396], [3.272, 8.268, 6.311], [9.987, 6.098, 8.041], [8.67, 9.215, 6.602], [1.891, 0.118, 5.77], [8.519, 7.57, 10.302], [4.352, 3.371, 7.648], [6.296, 1.358, 11.984], [10.084, 5.055, 5.639], [0.534, 0.724, 6.474], [4.459, 6.99, 18.058], [1.067, 7.062, 6.092], [0.824, 9.697, 13.57], [6.004, 4.14, 12.07], [8.748, 9.251, 8.224], [8.274, 3.358, 5.23], [9.363, 3.619, 7.669], [5.638, 2.512, 8.236], [3.922, 2.718, 11.744], [7.309, 0.033, 11.876], [4.653, 6.537, 12.736], [10.386, 4.261, 11.549], [4.597, 10.316, 5.671], [0.81, 0.624, 8.103], [6.348, 6.304, 8.977], [2.429, 2.234, 11.331], [3.264, 7.382, 12.503], [2.168, 0.381, 8.993], [7.698, 5.417, 8.972], [2.978, 0.485, 14.582], [9.689, 4.144, 10.093], [2.064, 9.356, 20.851], [9.275, 2.503, 18.171], [7.997, 8.192, 21.0], [2.023, 0.421, 24.566], [9.299, 9.737, 20.698], [1.464, 3.823, 19.071], [3.772, 6.82, 24.998], [3.772, 9.627, 24.939], [7.271, 9.629, 24.946], [7.274, 1.57, 24.997], [3.773, 4.378, 24.944], [6.913, 3.091, 21.352], [0.761, 0.44, 20.442], [5.805, 3.702, 19.091], [9.013, 4.424, 22.99], [3.646, 8.149, 21.374], [9.022, 7.146, 23.183], [9.022, 0.424, 24.569], [5.521, 9.672, 22.985], [1.65, 5.236, 15.779], [2.096, 8.472, 19.06], [2.074, 1.951, 20.238], [0.322, 8.475, 21.39], [2.023, 5.672, 24.571], [6.37, 6.076, 20.632], [4.085, 10.208, 17.113], [9.012, 9.673, 22.985], [1.026, 2.449, 15.718], [7.271, 4.38, 24.952], [5.522, 4.424, 22.99], [5.524, 0.423, 24.57], [2.228, 6.638, 13.476], [4.887, 7.384, 20.05], [8.352, 6.422, 18.54], [3.773, 1.568, 24.996], [0.274, 3.009, 23.471], [0.777, 8.725, 17.679], [1.725, 4.918, 20.974], [2.02, 4.42, 22.988], [8.785, 4.212, 19.899], [3.775, 8.258, 23.468], [2.024, 1.893, 23.179], [5.523, 7.145, 23.185], [2.02, 9.669, 22.984], [5.313, 4.293, 20.885], [7.536, 2.493, 19.565], [0.271, 9.628, 24.936], [0.274, 6.82, 24.996], [3.547, 3.169, 21.229], [3.633, 5.574, 20.248], [0.273, 8.257, 23.467], [8.848, 4.938, 15.619], [7.273, 3.014, 23.474], [8.523, 6.344, 20.469], [7.274, 6.822, 24.999], [3.774, 3.009, 23.47], [0.12, 5.906, 20.403], [4.728, 0.336, 18.867], [0.275, 1.569, 24.996], [9.022, 5.674, 24.574], [5.525, 1.896, 23.185], [10.12, 7.274, 16.623], [2.664, 1.012, 16.516], [5.524, 5.673, 24.575], [9.023, 1.897, 23.183], [0.272, 4.378, 24.942], [2.075, 0.945, 12.215], [8.106, 6.726, 16.579], [8.37, 2.218, 14.895], [2.023, 7.143, 23.181], [0.744, 3.164, 21.315], [7.272, 8.262, 23.471], [7.864, 7.56, 14.739], [8.248, 0.813, 20.267], [3.409, 0.415, 20.506], [9.659, 9.209, 18.748], [9.649, 3.663, 12.892], [6.393, 1.252, 18.372], [5.455, 9.134, 19.463], [0.872, 6.908, 14.966], [1.99, 7.965, 15.977], [10.076, 4.196, 18.488], [9.051, 10.042, 15.045], [9.937, 0.63, 13.918], [3.54, 3.108, 15.783], [3.949, 4.467, 17.787], [6.088, 6.023, 16.266], [8.153, 3.898, 14.22], [3.105, 1.86, 18.373], [6.872, 8.416, 17.077], [5.214, 7.723, 16.491], [8.316, 0.204, 17.261], [2.073, 3.624, 14.759], [1.054, 0.024, 16.98]]}, "run_times": ["melt and quench of 2 cells with the learned potential PET-MAD, 64 runs (166 atoms): 2,461 to 4,590 s each on 4 vCPUs (AMD EPYC, Intel Xeon).", "r²SCAN relaxation, 128 runs (166 atoms): 135 to 1,340 s each on 16 vCPUs (AMD EPYC, Intel Xeon).", "HSE06 single point, 3 runs (166 atoms): 553 to 999 s each on 16 vCPUs (AMD EPYC, Intel Xeon)."]}